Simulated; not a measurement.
{"formula": "Mg2CuGe", "space_group": "P2_1/m", "property": "orbital make-up of the electronic states", "method": {"name": "r²SCAN, with Löwdin's projections of the states", "program": "our DFT code", "known_error": "In our tests on 61 crystals, our DFT code and VASP agreed within 0.05 eV on a centre and 1 point on a share nine times in ten, but another choice of orbitals often changes a share by 10 to 60% of itself, and typically moves a centre by 0.1 eV, or by 0.3 for an early metal's d and 0.7 for a metal's p."}, "notes": ["Our DFT code projects the states on free atoms' orbitals, made orthogonal by Löwdin's method, and our own script averages over energy, so counts and shares are approximate.", "A shell's centre is the mean energy of the middle 80% of its filled states, over all its element's atoms, and its marks are the means around their 10% and 90% points. Its count includes its share of the bonds, so a formally empty shell has one too.", "Energies are from the Fermi level, and states are counted down to −12 eV, or −17 for Ge 4s and Ge 4p. A shell may have gaps between its marks, so its centre is a mean and needn't be a level. Weight in a distant band can pull a mark far out, and the centre too.", "Densities of states are of both spins, and are converged to about 5%, except beside narrow peaks and in dips. Those at the Fermi level are averaged over about 0.1 eV, so beside a steep edge they take in its tail."], "caution": "Some of these results are doubtful; see the notes after them.", "structure": {"cell": {"a": 5.308, "b": 4.168, "c": 6.616, "beta": 109.6}, "sites": [["Mg", "2e", 0.1503, 0.25, 0.4192], ["Mg", "2e", 0.2262, 0.25, 0.9212], ["Cu", "2e", 0.6112, 0.25, 0.3215], ["Ge", "2e", 0.6626, 0.25, 0.7665]], "relaxed_in": "r²SCAN", "starting_structure": "a calculated one from the Alexandria database"}, "values": {"filled_shells": {"Cu 3d": {"electrons_per_atom": 9.8, "centre_eV": -3.48, "lower_mark_eV": -4.2, "upper_mark_eV": -2.7}, "Ge 4s": {"electrons_per_atom": 1.7, "centre_eV": -8.8, "lower_mark_eV": -10.4, "upper_mark_eV": -3.3}, "Ge 4p": {"electrons_per_atom": 4.1, "centre_eV": -3.1, "lower_mark_eV": -5.6, "upper_mark_eV": -0.7}}, "states_at_the_fermi_level_per_eV_per_atom": 0.28, "mean_states_per_eV_per_atom_in_ranges_from_the_fermi_level": {"−1.5 to 0 eV": 0.35, "−0.3 to 0 eV": 0.29, "0 to 0.3 eV": 0.28, "0 to 1.5 eV": 0.23}, "shares_at_the_fermi_level_percent": {"Ge 4p": 50, "Cu 3d": 8, "Ge 4s": 2, "the rest": 40}, "states_at_the_fermi_level_per_eV_per_atom_of_its_element": {"Cu 3d": 0.085, "Ge 4s": 0.023, "Ge 4p": 0.56}}, "ground_state": {"method": "r²SCAN", "program": "our DFT code", "energy_above_hull_meV_per_atom": 139, "magnetic_order": "none"}, "notes_on_the_results": {"notes": ["Within 1.5 eV of the Fermi level the density of states, per eV and atom and averaged over about 0.1 eV, is highest (0.41) at −1.25 eV. Within 1.5 eV of the Fermi level it is lowest (0.17) at +0.85 eV.", "The rest of the states lies in shells that aren't named, such as most elements' outer s, or in no orbital, as between the atoms. At the Fermi level it is so large that the named shells are a poor description. Most metals' empty p shells aren't projected on, so their neighbours' counts and shares take in part of that weight."]}, "run_times": {"this_property": ["Our DFT code, r²SCAN single point with density of states (8 atoms, 378 k-points, 2,288-point k-mesh for the density of states): 49 s on 16 vCPUs (Intel Xeon)."]}}